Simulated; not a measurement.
{"formula": "NbMoCo6", "space_group": "P-6m2", "property": "optical response and colour of a metal", "method": {"name": "r²SCAN", "program": "dft", "known_error": "In our tests on 21 metals, its reflectance near 633 nm missed the measured one by 4 percentage points in the median, but by 19 to 28 in copper, TiN and AuAl₂, and in an earlier test by 38 in VN."}, "notes": ["The spectrum is that of independent particles, without local fields or spin–orbit coupling. The free electrons' damping isn't calculated, but taken as 0.1 eV. The transitions between bands are smeared by 0.1 eV, and their lifetimes, which would smooth peaks and dips, are left out.", "A reflectance is a flat surface's at normal incidence, and the colour is that of its mirror reflection in daylight. They and ε are means over polarisations. The film is free-standing and has that mean ε, and the sunlight is AM1.5G. The sphere is far smaller than the wavelength, and a value for a range is a mean over photon energy.", "These are the figures of the magnetic order that is given, and can change much with that order. The plasma energy and colour can be far off if the moments are false.", "The lowest plasmon is taken as the first energy at which ε₁ rises through zero with an ε₂ under 2, or under 5 if that zero is sharp. The strongest peak of energy loss can lie far higher. Over 8 eV ε₁ often grazes zero, so the plasmon can be many eV wide, and another zero could have counted. Its energy hasn't been tested against measurement.", "The remaining notes are on the crystal's structure and ground state.", "r²SCAN puts the magnetic metals Cr, Fe and Co too low in energy beside many of their compounds, so one that has been made can seem unstable, most of all where that element is among its competing phases.", "r²SCAN can give a metal moments that are too large, or that the real one lacks, and can choose the wrong order."], "caution": "The crystal's structure or ground state is in some doubt; see the notes after the results.", "structure": {"cell": {"a": 5.095, "c": 4.101}, "sites": [["Nb", "1a", 0, 0, 0], ["Mo", "1d", "1/3", "2/3", 0.5], ["Co", "3j", 0.5044, 0.4956, 0], ["Co", "3k", 0.8254, 0.1746, 0.5]], "relaxed_in": "r²SCAN", "starting_structure": "a guess, made by putting other elements into a known structure and scaling its cell"}, "values": {"unscreened_plasma_energy_of_free_electrons_eV": 3.27, "least_unscreened_plasma_energy_over_polarisations_eV": 3.13, "polarisation_of_plasmon_and_onset": "along c", "lowest_plasmon_eV": 10.2, "interband_onset_eV": null, "reflectance_percent": {"450 nm": 68, "550 nm": 67, "633 nm": 65, "650 nm": 65}, "permittivity_at_633_nm": {"ε1": 10, "ε2": 50}, "interband_ε2": {"0.5 eV": 49, "0.75 eV": 39, "1 eV": 42, "1.25 eV": 50, "1.5 eV": 55, "2 eV": 50, "3 eV": 31, "5 eV": 9.6}, "colour_CIELAB": {"L*": 85, "a*": -1, "b*": -1, "C*": 1}, "sunlight_absorbed_by_an_opaque_piece_percent": 35, "daylight_through_a_10_nm_film_percent": 7, "width_of_hyperbolic_range_eV": 0.0, "absorption_of_a_small_sphere_in_water_um2_per_um3": {"400 to 700 nm": 6.2, "700 to 1350 nm": 2.0}, "mean_interband_ε2_from_800_to_2500_nm": 46}, "ground_state": {"method": "r²SCAN", "program": "dft", "energy_above_hull_meV_per_atom": 87, "magnetic_order": "ferromagnetic", "kind_of_order_is_decided_in_this_method": false}, "notes_on_the_results": {"notes": ["The free electrons' plasma energy is 3.27 eV (3.1 across c and 3.5 along c). The plasmon is given for light polarised along c, where the crystal conducts best. That polarisation's ε₁ first rises through zero at 0.49 eV, but with an ε₂ of 41 that is too damped to count as a plasmon. The lowest zero that is sharp, or has little loss, is the plasmon at 10.20 eV.", "Up to 8 eV, the mean ε₂ of the transitions between bands has a local peak of 56 at 1.6 eV. For light polarised along c, the ε₂ of the transitions between bands is already over 1 at 0.3 eV, the lowest energy that is looked at, so no onset is given. A clear window, in which it stays under 1 just above the plasmon, is looked for only where the plasmon lies under 5 eV.", "At 633 nm, depending on the polarisation, it reflects 64% across c and 67% along c, a contrast of 2 points by the unrounded values.", "The absorption of a small sphere of it in water has no strong, clear peak between 0.5 and 5 eV, but rises to 46 μm² per μm³ by 5 eV. The sphere's plasmon needs ε₁ near −3.5 and a small ε₂.", "From 2.07 eV to 2.32 eV, ε₁ is negative for one polarisation and positive for another, and that is the widest of several such stretches. But to count as hyperbolic it has to be larger in size than ε₂ in both, and no such range is 0.05 eV wide. Within that stretch it comes nearest at 2.23 eV, where ε is 5.5 + 54i across c and −4.2 + 42i along c.", "The remaining notes are on the crystal's structure and ground state.", "The magnetic order is undecided, since the lowest states are too close to rank with confidence."]}, "run_times": {"this_property": ["r²SCAN single point with independent-particle optics (8 atoms, 1,200 k-points, 137 bands, k·p interpolation between the k-points, spin-polarised): 4.5 min on 4 vCPUs (AMD EPYC)."]}}